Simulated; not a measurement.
{"formula": "K2Mn(SO4)F3", "space_group": "Pbcn", "property": "refractive index and optical absorption", "method": {"name": "r²SCAN+U by independent particles, moved to HSE06's gap, without excitons, local fields, phonons or spin–orbit coupling", "program": "dft", "known_error": "We have no test on magnets, and in our tests on 54 other crystals with direct gaps over 1.2 eV, it missed the refractive index measured below the gap by 3% on average."}, "notes": ["In a magnet one shift for all transitions is crude, and those within an ion's own shell, which colour many such crystals, are missing.", "The onsets share the error of HSE06's gap. In our tests on 44 magnetic insulators of 3d metals, HSE06 missed the measured gap, mostly an edge of absorption, by 0.7 eV on average, and was usually too wide.", "Coordinates of k are in the reciprocal axes of the conventional cell.", "The remaining notes are on the crystal's structure and ground state.", "In our tests on oxides, the gap in r²SCAN with a U missed measured ones by 0.5 eV on average, and was about as often too wide as too narrow.", "r²SCAN+U can choose the wrong magnetic order, or give one to a crystal that really has none."], "structure": {"cell": {"a": 10.744, "b": 8.431, "c": 7.282}, "sites": [["K", "8d", 0.1905, 0.3261, 0.1924], ["Mn", "4a", 0, 0, 0], ["S", "4c", 0, 0.6898, 0.25], ["O", "8d", 0.0617, 0.2046, 0.6095], ["O", "8d", 0.0976, 0.4044, 0.8363], ["F", "4c", 0, 0.1159, 0.25], ["F", "8d", 0.1625, 0.058, 0.9734]], "relaxed_in": "r²SCAN+U (U = 1.7 eV on Mn)", "starting_structure": "a measured one from the Crystallography Open Database"}, "values": {"refractive_index_at_long_wavelengths": 1.54, "electronic_permittivity": 2.37, "refractive_index_at_589_nm": 1.56, "refractive_index_at_589_nm_by_polarisation": {"along a": 1.57, "along b": 1.58, "along c": 1.53}, "birefringence_at_long_wavelengths": 0.041, "birefringence_at_589_nm": 0.047, "abbe_number": 43, "onset_of_direct_absorption_at_1_per_μm_eV": 4.54, "onset_above_band_gap_eV": 0.91, "onset_of_direct_absorption_at_10_per_μm_eV": 4.61, "direct_absorption_at_589_nm_per_μm": 0, "efficiency_of_an_ideal_solar_cell_0.5_μm_thick_by_direct_absorption_percent": 0.1}, "ground_state": {"method": "r²SCAN+U", "program": "dft", "energy_above_hull_meV_per_atom": 0, "magnetic_order": "antiferromagnetic"}, "notes_on_the_results": {"notes": ["Every transition is moved up by 1.66 eV, which makes the least direct gap 3.68 eV, as in HSE06. The band gap in HSE06 is 3.63 eV, and without phonons nothing is absorbed between the two.", "The transition across r²SCAN+U's least direct gap, at the zone-boundary point k = (0, 0, 0.5), is forbidden or nearly so: its Kane energy 2|p|²/m is under 0.01 eV. No transition at that point up to 3.0 eV higher has a mean Kane energy of 1 eV.", "Direct absorption that is under 1 per μm, but can still matter in a thick piece, begins at the least direct gap of 3.68 eV.", "Some polarisation reaches 1 per μm at 4.53 eV, and at 4.70 eV all of them do, a spread of 0.17 eV. By axis, it is first reached at 4.70 eV along a, 4.54 eV along b and 4.53 eV along c.", "Up to 11 eV, the mean ε₂, smoothed by 0.1 eV, has 9 peaks, of which the lowest in energy and the most prominent are 0.90 at 4.7 eV, 1.3 at 7.7 eV, 0.85 at 9.1 eV and 1.5 at 10.3 eV."]}, "run_times": {"this_property": ["HSE06 single point with band energies (44 atoms, 18 k-points, bands at 6 k-points, spin-polarised): 76 s on 32 vCPUs (AMD EPYC).", "r²SCAN+U single point with independent-particle optics (44 atoms, 72 k-points, 36-point k-mesh for the optics, 326 bands, k·p interpolation between the k-points, spin-polarised): 2.1 min on 16 vCPUs (AMD EPYC).", "r²SCAN+U single point with independent-particle optics (44 atoms, 72 k-points, 1 k-point for the optics, 84 empty bands, spin-polarised): 1.8 min on 16 vCPUs (AMD EPYC).", "Together these used 1.7 vCPU-hours."]}}